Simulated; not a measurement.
{"formula": "EuIn2As2", "space_group": "P6_3/mmc", "property": "magnetic moments under pressure", "method": {"name": "r²SCAN+rVV10, from cells of slightly less and more volume with the shape and atoms relaxed, at 0 K", "program": "dft", "known_error": "In our tests of r²SCAN on three strongly magnetic metals, the net moment's fall with pressure was within 12% of the measured one in two of them, but three times too small in YFe₂, and in 29 crystals whose d ln m/d ln V was 1 or more, another meta-GGA found no magnetic order in half, and typically differed by a factor of two in the rest."}, "notes": ["The remaining notes are on the crystal's structure and ground state.", "r²SCAN can make the volume of a compound of divalent Eu 5% too small."], "caution": "The crystal's structure or ground state is in some doubt; see the notes after the results.", "structure": {"cell": {"a": 4.216, "c": 17.769}, "sites": [["Eu", "2a", 0, 0, 0], ["In", "4f", "1/3", "2/3", 0.1718], ["As", "4f", "1/3", "2/3", 0.6053]], "relaxed_in": "r²SCAN+rVV10", "starting_structure": "a measured one from the Crystallography Open Database"}, "values": {"log_moment_slope_with_log_volume": 0.01, "hydrostatic_bulk_modulus_GPa": 54.1}, "ground_state": {"method": "r²SCAN+rVV10", "program": "dft", "energy_above_hull_meV_per_atom": 0, "magnetic_order": "ferromagnetic", "kind_of_order_is_decided_in_this_method": false}, "notes_on_the_results": {"notes": ["With 2% less and more volume (steps of 0.02 in ln V), and the shape and atoms relaxed, in the same magnetic order, the pressure changes by +1.13 and −1.03 GPa, which is a bulk modulus of 54.1 GPa. Each 1% of volume changes a by 0.32% and c by 0.36%.", "The integral of the spin density's size, which is 1.44 μB per atom, changes by −0.02% when squeezed and by +0.02% when stretched, so d ln m/d ln V is 0.01. The net moment doesn't change.", "The remaining notes are on the crystal's structure and ground state.", "The magnetic order is undecided, since the lowest states are too close to rank with confidence.", "r²SCAN puts europium's filled 4f states too high, which often closes a gap, and then makes its magnetic order unreliable. In that functional the crystal's electrons nearly fill whole bands, so the real one may well be a semiconductor.", "r²SCAN+rVV10 can choose the wrong magnetic order in a metal."]}, "run_times": {"this_property": ["r²SCAN+rVV10 relaxation in a fixed cell, 5 runs (10 atoms, 432 k-points, spin-polarised): from 16 s (1 step) to 33 s (3 steps) on 16 vCPUs (AMD EPYC), summing to 2.0 min."]}}